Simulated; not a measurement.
{"reaction": "SiMe → Si + Me", "what": "Loss of Me from methylsilicon as a radical, in the gas", "ligands": {"Me": "methyl"}, "about": "Each species is calculated as one uncharged molecule in vacuum, in its lowest form found, whatever its form in a real solid, liquid or vapour. Molecules are chosen to fill series, and some have never been made.", "series": ["Loss of Me from MMe as a radical, in the gas", "Loss of X from SiX as a radical, in the gas", "Loss of Me from SiMeₙ as a radical, in the gas"], "method": {"program": "The DFT code, in Gaussian basis sets, with all electrons and scalar relativity (X2C).", "structures": "Shapes, conformers and spins were searched with the learned potential OrbMol-v2. The lowest few of each spin were then relaxed in PBE0-D3(BJ), which also gave the harmonic vibrations. That used x2c-TZVPPall on C and H, and the energies' basis on other atoms.", "energies": "Single points on those structures, each with a search for lower electronic states, in x2c-TZVPPall (quadruple zeta from K on) with added diffuse functions, and with no counterpoise correction. Open shells are unrestricted, and so is a singlet where that lowers it. Each species has the spin that is lowest in ωB97M-V, which is the main method. ωB97M(2) is a double hybrid.", "CCSD(T)": "On restricted Hartree–Fock orbitals, in x2c-TZVPPall, plus MP2's change on going to x2c-QZVPPall with added diffuse functions. Hf to Hg instead have cc-pwCVTZ-PP and cc-pwCVQZ-PP, with core potentials. The valence is correlated, with any shells just under it, and the rest is frozen. It isn't extrapolated to a complete basis.", "thermal_terms": "An ideal gas at 1 bar, of rigid rotors with PBE0-D3(BJ)'s unscaled harmonic vibrations. The entropy of modes under about 100 cm⁻¹ is damped by Grimme's formula. Only one conformer counts, so entropies and free energies of floppy molecules are rough. All the methods share these terms, and the spin–orbit shift.", "charges_and_bond_orders": "Intrinsic charges and spin populations come from the DFT code's own form of intrinsic atomic orbitals, and bond orders are Wiberg–Mayer indices in similar orbitals.", "spin_orbit_coupling": "Only degenerate radicals' first-order lowering is counted, from their PBE0 orbitals, or for a free atom from the DFT code's built-in PBE atom."}, "check_against_measurements": "On 36 measured main-group bond enthalpies (nearly all to H, halogens or alkyls, and none of them to Ga or In), ωB97M-V is off by a mean of 10 kJ/mol (3.1%), and passes the marks that were set beforehand. Its changes between like molecules are 18% off, and 40 of the 40 clear ones have the right sign. The other methods' mean errors are PBE0-D3(BJ) 4.7% on 39, r²SCAN-D4 5.4% on 39, ωB97M(2) 3.3%, CCSD(T) 3.3% on 38. Cases that the two ωB97M functionals were probably fitted to don't count for those.", "check_of_the_search": "Of 139 random reactions that were searched again, with 2.5 times the effort and other random starts, 0 of 263 species and 2 of 32 saddles came out over 4 kJ/mol lower. The largest fall in a barrier was 41 kJ/mol (13%). The reaction enthalpies moved by a mean of 0.1 kJ/mol (0.04%). That leaves out 1 whose repeat hadn't ended.", "products_less_reactants": {"enthalpy_at_298_K_kJ_per_mol": {"ωB97M-V": 299.0, "PBE0-D3(BJ)": 293.5, "r²SCAN-D4": 279.9, "ωB97M(2)": 292.0, "CCSD(T)": 284.2}, "agreement": "The 5 values agree on its sign. They span 19 kJ/mol, or 6% of ωB97M-V's.", "its_parts_kJ_per_mol": {"ωB97M-V electronic energy": 305.1, "spin–orbit shift": -1.0, "PBE0-D3(BJ) zero-point energy": -11.3, "heating to 298 K": 6.2}, "PBE0-D3(BJ)_entropy_at_298_K_J_per_mol_K": 115, "ωB97M-V_Gibbs_energy_at_1_bar_kJ_per_mol": {"298 K": 265, "500 K": 241, "700 K": 217}, "D3(BJ)_dispersion's_part_of_PBE0's_value_kJ_per_mol": 4.2}, "the_broken_bond_in_PBE0-D3(BJ)": {"ligand": "Me", "distances_Å": {"Si–C": 1.888}, "bond_order": 1.02, "relaxed_force_constant_N_per_m": 245, "ligand's_intrinsic_charge_e": -0.27, "ligand's_Bader_charge_e": -0.73, "electronic_energy_to_part_the_unrelaxed_fragments_kJ_per_mol": 337, "their_relaxation_afterwards_kJ_per_mol": {"the rest": 0, "the ligand": -38}}, "ceilings_on_the_rate": {"method": "A rough ceiling, as no path was searched: the equilibrium constant, times the rate at which the two products would rejoin if every collision of hard spheres 5 Å across did so, and at most kT/h. A barrier to rejoining, a change of spin or the need to line up makes the real rate lower, perhaps by powers of ten. It's the forward rate alone, in the high-pressure limit, so a small molecule at a reactor's pressure can be far slower, and a surface far faster. The rates aren't checked against measurements, and an error of 10 kJ/mol changes one 8-fold at 300 °C. The methods share their entropies, whose error can be tenfold too, and isn't in the spread.", "200 °C": {"log10_of_the_rate_per_s": {"ωB97M-V": -16.9, "PBE0-D3(BJ)": -16.3, "r²SCAN-D4": -14.8, "ωB97M(2)": -16.1, "CCSD(T)": -15.3}, "spread_across_methods_in_powers_of_ten": 2.1, "in_ωB97M-V": {"set_by": "the products' parting", "ΔH_kJ_per_mol": 301, "log10_of_the_prefactor_of_exp(−ΔH/RT)_per_s": 16.3}}, "300 °C": {"log10_of_the_rate_per_s": {"ωB97M-V": -11.1, "PBE0-D3(BJ)": -10.6, "r²SCAN-D4": -9.4, "ωB97M(2)": -10.5, "CCSD(T)": -9.8}, "spread_across_methods_in_powers_of_ten": 1.7, "in_ωB97M-V": {"set_by": "the products' parting", "ΔH_kJ_per_mol": 301, "log10_of_the_prefactor_of_exp(−ΔH/RT)_per_s": 16.3}}, "400 °C": {"log10_of_the_rate_per_s": {"ωB97M-V": -7.1, "PBE0-D3(BJ)": -6.7, "r²SCAN-D4": -5.6, "ωB97M(2)": -6.5, "CCSD(T)": -5.9}, "spread_across_methods_in_powers_of_ten": 1.5, "in_ωB97M-V": {"set_by": "the products' parting", "ΔH_kJ_per_mol": 301, "log10_of_the_prefactor_of_exp(−ΔH/RT)_per_s": 16.3}}}, "species": [{"species": "SiMe", "name": "methylsilicon", "formula": "CH3Si", "spin": "doublet", "⟨S²⟩_in_ωB97M-V": 0.752, "spins_tried": ["doublet", "quartet"], "starts_relaxed": {"by the learned potential": 34, "by DFT, until clearly higher": 6}, "in_PBE0-D3(BJ)": {"bonds_to_the_centre": [{"ligand": "Me", "count": 1, "distances_Å": {"Si–C": 1.888}, "bond_order": 1.02, "relaxed_force_constant_N_per_m": 245, "ligand's_intrinsic_charge_e": -0.27}], "centre's_charge_e": {"intrinsic": 0.27, "Bader": 0.73}, "centre's_intrinsic_spin_population": 0.98, "dipole_moment_D": 1.25, "highest_filled_level_eV": -4.88, "orbital_gap_eV": 2.26, "zero_point_energy_kJ_per_mol": 89.5, "entropy_at_298_K_J_per_mol_K": 248, "strongest_harmonic_infrared_bands_[cm⁻¹,km/mol]": [[686, 55], [1231, 23], [1338, 10], [1431, 19], [3075, 12]], "atoms_Å": "Si 0.000 0.000 0.000; C 0.671 -0.081 1.763; H 0.119 0.515 2.493; H 1.742 0.117 1.857; H 0.522 -1.138 2.043"}}, {"species": "Si", "name": "silicon atom", "formula": "Si", "spin": "triplet", "⟨S²⟩_in_ωB97M-V": 2.002, "spins_tried": ["singlet", "triplet"], "electronic_energies_of_other_low_spins_over_this_one_kJ_per_mol": {"broken-symmetry singlet (a mixture of spins, with ⟨S²⟩ = 1.00 in ωB97M-V)": {"ωB97M-V": 36.5, "PBE0-D3(BJ)": 24.8, "r²SCAN-D4": 25.7, "ωB97M(2)": 41.6}}, "in_PBE0-D3(BJ)": {"centre's_intrinsic_spin_population": 2.0, "dipole_moment_D": 0.0, "highest_filled_level_eV": -5.61, "orbital_gap_eV": 2.22, "zero_point_energy_kJ_per_mol": 0.0, "entropy_at_298_K_J_per_mol_K": 168, "atoms_Å": "Si 0.000 0.000 0.000"}}, {"species": "Me", "name": "methyl radical", "formula": "CH3", "smiles": "[CH3]", "spin": "doublet", "⟨S²⟩_in_ωB97M-V": 0.753}], "run_times": ["search over shapes, conformers and spins, with the learned potential OrbMol-v2, 2 runs (4 to 5 atoms): 14 to 16 s each on 4 vCPUs (AMD EPYC).", "PBE0-D3(BJ) relaxations and vibrations, in the DFT code, 3 runs (1 to 5 atoms): 14 to 67 s each on 4 vCPUs (AMD EPYC, Intel Xeon).", "single points in four functionals, with PBE0's charges and bond orders, in the DFT code, 4 runs (1 to 5 atoms): 7 to 35 s each on 4 vCPUs (AMD EPYC).", "CCSD(T) in a triple-zeta basis, and MP2 in a quadruple-zeta one, in the DFT code, 3 runs (1 to 5 atoms): 4 to 23 s each on 4 vCPUs (AMD EPYC).", "PBE0-D3(BJ) single points of the two unrelaxed fragments, in the DFT code (1 atoms): 4 s on 4 vCPUs (AMD EPYC)."]}